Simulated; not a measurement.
{"formula": "CrRh2Ir5", "space_group": "I4/mmm", "property": "magnetic ground state among collinear orders", "method": {"name": "r²SCAN", "program": "dft", "known_error": "On metals of V to Ni other than oxides and halides in our tests, it told rightly whether a magnet has a net moment or is an antiferromagnet in 82 of 96, made strong magnets' net moments 14% too large on average, and gave moments to 13 of 22 that have no magnetic order. Its competing phases and elements may have used any of our builds. Put on one zero, their energies agreed within 0.13 meV per atom in nine of ten, but about one magnetic run in fifty ended in another state."}, "notes": ["The moments are spins alone, and a site's is that within a sphere whose radius is about 0.4 of its atom's shortest bond.", "A label such as Ir1 counts that element's sites, in the structure's order.", "The values with spin–orbit coupling rest on a further run, with no atom moved and the spins started along c. All the others leave it out.", "The polarisation is averaged over about 0.1 eV.", "Moments that are too large can reverse the polarisation's sign, as they do in iron.", "r²SCAN puts the magnetic metals Cr, Fe and Co too low in energy beside many of their compounds, so one that has been made can seem unstable, most of all where that element is among its competing phases.", "In our tests r²SCAN made most magnetic metals' net moments too large, a few by over half. A weak moment can be several times too large, and even a large one may not be real."], "caution": "Some of these results are doubtful; see the notes after them.", "structure": {"cell": {"a": 3.809, "c": 15.294}, "sites": [["Cr", "2a", 0, 0, 0], ["Rh", "4e", 0, 0, 0.2513], ["Ir", "2b", 0, 0, 0.5], ["Ir", "8g", 0, 0.5, 0.1233]], "relaxed_in": "r²SCAN", "starting_structure": "a calculated one from the Alexandria database"}, "values": {"magnetic_order": "ferromagnetic", "kind_of_order_is_decided_in_this_method": true, "net_moment_μB_per_formula_unit": 1.0, "magnetisation_T": 0.11, "site_moments_μB": {"Cr": 2.29, "Rh": -0.21, "Ir1": -0.22, "Ir2": -0.19}, "spin_polarisation_at_fermi_level_percent": 8, "with_spin_orbit": {"sizes_of_spin_moments_μB": {"Cr": 2.29, "Rh": 0.17, "Ir": 0.18}, "net_spin_moment_μB_per_formula_unit": 1.15}, "without_it_on_the_same_k_points": {"sizes_of_spin_moments_μB": {"Cr": 2.27, "Rh": 0.17, "Ir": 0.18}, "net_spin_moment_μB_per_formula_unit": 1.13}, "list_of_orders": [{"order": "parallel spins", "energy_meV_per_magnetic_atom": 0}, {"order": "spins opposed in none of the Cr–Cr pairs at 3.81 Å and half at 8.11 Å", "energy_meV_per_magnetic_atom": 6.8}, {"order": "spins opposed in none of the Cr–Cr pairs at 3.81 Å and all at 8.11 Å", "energy_meV_per_magnetic_atom": 18.9}, {"order": "spins opposed in all of the Cr–Cr pairs at 3.81 Å and half at 8.11 Å", "energy_meV_per_magnetic_atom": 59}]}, "ground_state": {"method": "r²SCAN", "program": "dft", "energy_above_hull_meV_per_atom": 11}, "notes_on_the_results": {"notes": ["By their coarse meshes of k-points, the list's energies can be several meV off.", "This is the lowest state found from six collinear starts. The list's distances and energies, per Cr, are from rougher runs with fewer k-points, on the structure relaxed from parallel spins. With the two compared states relaxed and with the full k-points, the best other state lies 7.3 meV per Cr higher. The list leaves out further states, from +154 up."]}}